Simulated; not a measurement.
{"formula": "SrAgGa6", "space_group": "P4/mmm", "property": "electric field gradients and quadrupole couplings", "method": {"name": "r²SCAN", "program": "dft", "known_error": "In our tests on 74 crystals, 83 quadrupole couplings of various elements lay typically 10% from the measured ones, and within 25% four times in five, though small ones can be far off."}, "notes": ["The gradients are for atoms at rest. Vzz is the tensor's principal value of largest size. A coupling is the size of eQVzz/h, for the isotope's tabulated quadrupole moment Q (Stone, IAEA, INDC(NDS)-0833, 2021). A site's number counts its element's sites in the structure's order."], "caution": "Some of these results are doubtful; see the notes after them.", "structure": {"cell": {"a": 4.548, "c": 7.84}, "sites": [["Sr", "1a", 0, 0, 0], ["Ag", "1b", 0, 0, 0.5], ["Ga", "2h", 0.5, 0.5, 0.1591], ["Ga", "4i", 0, 0.5, 0.3268]], "relaxed_in": "r²SCAN", "starting_structure": "a calculated one from the Open Quantum Materials Database"}, "values": {"sites": {"Sr": {"Vzz_1e21_V_per_m2": 0.52, "asymmetry": 0.0, "isotope": "87Sr", "quadrupole_coupling_size_MHz": 3.86, "highest_NQR_line_MHz": 0.644}, "Ag": {"Vzz_1e21_V_per_m2": 3.27, "asymmetry": 0.0}, "Ga1": {"Vzz_1e21_V_per_m2": -2.68, "asymmetry": 0.0, "Vzz_axis": "along c (towards a neighbouring Ga)", "isotope": "69Ga", "quadrupole_coupling_size_MHz": 11.1, "highest_NQR_line_MHz": 5.54}, "Ga2": {"Vzz_1e21_V_per_m2": -4.16, "asymmetry": 0.55, "Vzz_axis": "along c (towards a neighbouring Ga)", "isotope": "69Ga", "quadrupole_coupling_size_MHz": 17.2, "highest_NQR_line_MHz": 9.03}}}, "ground_state": {"method": "r²SCAN", "program": "dft", "energy_above_hull_meV_per_atom": 9, "magnetic_order": "none"}, "notes_on_the_results": {"notes": ["By Löwdin's projections, Ga1's p orbital along the axis of Vzz holds 0.75 electrons, and the two across it 0.74 each on average; Ga2's p orbital along the axis of Vzz holds 0.74 electrons, and the two across it 0.66 each on average. These counts move charge from anions to cations, so they compare only between sites with like neighbours, and to about 0.03 electron. In our tests an imbalance of under 0.2 electron followed the gradient poorly.", "At Sr and Ag, a coarser mesh of k-points may change the gradient by up to a quarter, or by 0.04 × 10²¹ V/m² where it is small."]}, "run_times": {"this_property": ["r²SCAN single point with electric field gradients (8 atoms, 2,366 k-points): 12 s on 16 vCPUs (AMD EPYC).", "r²SCAN single point with electric field gradients (8 atoms, 1,152 k-points): 26 s on 4 vCPUs (AMD EPYC).", "r²SCAN single point (8 atoms, 512 k-points): 21 s on 4 vCPUs (AMD EPYC).", "Together these used 6.3 vCPU-minutes."]}}